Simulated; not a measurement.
{"defect": "a dangling bond on Ga, backed by three N", "passivant": "O", "place": "0.6 Å into the Al₀.₂₅Ga₀.₇₅N from interface 1, the metal face, (0001), of Al₀.₂₅Ga₀.₇₅N under SiO₂", "stack": "SiO₂ on the polar faces of Al₀.₂₅Ga₀.₇₅N", "series": ["one dangling bond's passivants (at H156, a dangling bond on Ga, backed by three N) in a stack of SiO₂ on the polar faces of Al₀.₂₅Ga₀.₇₅N, by the passivant"], "model": "The clean cell has 266 atoms and is 11.5 × 11.5 Å in the plane. It repeats 12 Å of Al₀.₂₅Ga₀.₇₅N and 13 Å of amorphous SiO₂, with no vacuum. In the plane the Al₀.₂₅Ga₀.₇₅N has r²SCAN's lattice constant of GaN (a = 3.184 Å). About a quarter of each plane's cations are Al, at random, but its band edges are an ordered alloy's. The film is one small, fully bonded network of about 2.3 g/cm³, which stands in for the glass. Interface 1 has nine Ga–O and three Al–O bonds to the film. Interface 2 has seven N–Si and four N–Ga bonds to the film, with four Ga atoms in the film beside it. Both faces' bonding was chosen by counting electrons, to fill every bond and to offset the crystal's polarisation. The cell has one threefold Al atom and three threefold O atoms. The cell began with the bonds of a model of SiO₂ on the polar faces of GaN. That is one of 48 networks that were annealed by switching bonds under a model of springs, with six H atoms on chosen sorts of site. The learned potential PET-MAD relaxed the lowest, and r²SCAN chose among eight for a low energy, a clean gap, a small field in the channel and a usual density. The cell was aged until 47 anneals and pushes with PET-MAD proposed nothing that r²SCAN put 0.01 eV lower. r²SCAN then relaxed its atoms and its period. A real interface has many local structures, and this is only one.", "method": "Plane-wave PAW DFT in our DFT code, with waves that fade out about a cutoff of 510 eV and end at 561, the one k-point (¼, ¼, ¼) and 0.01 eV of Gaussian smearing. The meta-GGA r²SCAN and the screened hybrid HSE06 each relaxed all the atoms, at a fixed lattice. The learned potential PET-MAD, which knows no charge, relaxed 12 starts of the bare defect and 46 with the passivant, and proposed their forms. Rough neutral single points, and then the relaxed states' orbitals, suggested which charges could be stable with the Fermi level between about -1.0 and 5.3 eV on HSE06's scale below. No charge past ±4 was tried, nor past ±2 in a cell that differs from the clean one only by an O atom or an added H. r²SCAN relaxed the likeliest forms, and any that were built by rule, with the charge +1, 0 or −1 when bare and +3, +2, +1, 0 or −1 with the passivant. In each charge that the passivated one held, it also relaxed any new form among the lowest two that another learned potential found from those forms and 32 or more distortions. For the passivated defect that search had two rounds, whose starts and forms are counted together, repeats included. The second had more and other distortions, and handed up to twice as many forms to r²SCAN. HSE06 relaxed the lowest of them, and further starts. Each charge's lowest state was then solved again with a free spin and a search for lower electronic states. A charge counts only if it stays at the defect, and its periodic images are removed by this study's own solution of Komsa and Pasquarello's model for layered dielectrics. The single points are only of the charges that HSE06 holds. So small a cell can't show a shallow level. A layer's band edges are calculated apart, in the same functional on a k-mesh, and lined up by the potential at its inner atoms. They are the bulk material's, and lack a thin layer's confinement, though a monolayer's are those of the lone sheet. A crystal's have r²SCAN's shift from spin–orbit coupling, which nothing else has, and a glass's lie in the tails of its bands. No energy has vibrations or temperature.", "known_errors": "Against 10 measured activation energies of H₂'s reaction with dangling bonds and of the H's loss, with zero-point terms, HSE06 was 0.35 eV off on average (16% of their size). That missed our marks, but beat predicting no change between like cases. The others' mean misses were: HISS 0.36 eV (17%), r²SCAN 0.39 eV (18%). At the Si and Ge of a channel, its barriers counted from H₂ in the gas were on average 0.33 eV too low (21%), and its energies to free an H atom 0.48 eV too high (18%). Some of the measured barriers count from H₂ dissolved in the oxide, which could move that first error by 0.1 eV (6%) either way. Those are all in Si, SiGe, SiC or SiO₂, and no other material's, passivant's or step's energy was checked. r²SCAN's anharmonic X–H stretches were on average 2.6% from 12 measured ones, some of them on free surfaces. That failed our check, as it did no better between like cases than predicting no change. Against 10 measured levels of dangling bonds at Si and SiC under SiO₂, HSE06 was 0.58 eV off on average (28% of the gap). That failed our check, as it did no better between like cases than predicting no change. On Si its +1/0 levels were on average 0.31 eV too low (28%), and its 0/−1 levels 0.13 eV too high (12%). On SiC those of a C adatom over a second-layer C, which may not be the measured centre, were 2.01 eV too high (62%). On the hollow site, which was tried afterwards, its +1/0 level was 0.43 eV too low (13%), and its 0/−1 level 0.92 eV too high (28%). Against 46 measured levels of main-group defects in bulk crystals, placed in the middle of such stacks' channels, HSE06 gave a value for 43, and was 0.13 eV off on average (7% of the gap). That missed our marks, but beat predicting no change between like cases. Against 24 measured levels of transition metals placed likewise, HSE06 was 0.18 eV off on average (13% of the gap). That passed our check. Against 9 measured levels in insulators, which are less surely assigned, HSE06 gave a value for 7, and was 0.54 eV off on average (8% of the insulator's calculated gap), mostly too low. That missed our marks, but beat predicting no change between like cases. Against 36 measured valence offsets at insulators, HSE06 was 0.73 eV off on average (36% of their size), mostly too low. That missed our marks, but beat predicting no change between like cases. HSE06's isotropic hyperfine couplings were a median of 22% from 9 measured ones. That missed our marks, but beat predicting no change between like cases. This stack's HSE06 barrier for holes from Al₀.₂₅Ga₀.₇₅N into amorphous SiO₂, at its (0001) face, is 2.27 eV (70%) under one laboratory's measurement. A 4×4 k-mesh moved r²SCAN's formation energies of seven defects by up to 0.03 eV (about 1%) in a stack on Si that is 12 Å wide, and a Si vacancy's by 0.18 eV (about 5%) in one of 11 Å. The search for forms had one round unless the method says two, and it can miss a lower one, above all in a glass. After one round, a harder search put some charge over 0.1 eV lower in r²SCAN in 18 of 70 random defects, by 0.55 eV on average (19% of those formation energies) and up to 1.3. After two, a third round did so in 8 of 50 others, by 0.47 eV on average (23% of those formation energies) and up to 1.0. A state with fewer than two unpaired electrons had our DFT code's light search for lower electronic states, and its standard one lowered none of 180 such states. In 139 defects, VASP's r²SCAN levels on the same structures differed by 0.02 eV on average (0.8% of the first layer's HSE06 gap). In 73 cases drawn at random, a wider search from another seed found a passivated form over 0.1 eV lower in r²SCAN for 21, by up to 3.44 eV (74% of its binding energy). In 69 cases, VASP's r²SCAN binding energy on the same structures differed by 0.03 eV on average (0.5%).", "notes": ["The stack was built round an H atom at this site, so a larger passivant may have less room than one that was there as the insulator grew.", "In each charge the search preferred forms in which the passivant stays as a cap on that atom. One with other bonds can be lower.", "In HSE06 the passivant isn't only a cap, as it also bonds to other atoms: in charge 0, Al136; in charge −1, Al136 and Ga137. Such a charge's energies aren't those of one bond.", "In HSE06's charge +1 the passivant has left the defect's own atoms, and bonds to N122 and Al136.", "Where a charge has rebonded, that goes into its binding and reaction energies too.", "Bare: At a level outside the gap of Al₀.₂₅Ga₀.₇₅N, one of the two charges would in time give its carrier to those bands. It stays at the defect here, since this thin cell's gap is wider or its own atoms hold it.", "With the passivant: In HSE06's charge +1 every held start rebonded, so that the defect left the site at which it was made, or spread into the glass. A level to a charge that stayed includes that rearrangement, which needn't be undone when the carrier returns."], "conventions": "Edges, levels and orbitals count from each functional's own valence edge of Al₀.₂₅Ga₀.₇₅N, where that layer comes nearest to the bare defect. A built-in field makes that edge vary with depth, which moves any energy that changes the charge. A binding energy is what it takes to remove the passivant, and a reaction energy is negative where passivation gives energy off. An energy at an edge or at mid-gap has the Fermi level there in Al₀.₂₅Ga₀.₇₅N, and each defect in its lowest held charge. Atoms keep their numbers in the clean stack, added ones follow those, and z runs across the layers. Each near atom is at its periodic image nearest the defect, so a bond may cross the cell's edge. An IAO charge is an atom's charge in our DFT code's intrinsic atomic orbitals.", "band_edges_eV": {"HSE06": {"Al₀.₂₅Ga₀.₇₅N": {"valence": 0.0, "conduction": 3.72}, "amorphous SiO₂": {"valence": -0.98, "conduction": 6.49}}, "HISS": {"Al₀.₂₅Ga₀.₇₅N": {"valence": 0.0, "conduction": 4.6}, "amorphous SiO₂": {"valence": -1.25, "conduction": 7.29}}, "TASK": {"Al₀.₂₅Ga₀.₇₅N": {"valence": 0.0, "conduction": 3.68}, "amorphous SiO₂": {"valence": -0.89, "conduction": 7.61}}, "r²SCAN": {"Al₀.₂₅Ga₀.₇₅N": {"valence": 0.0, "conduction": 2.9}, "amorphous SiO₂": {"valence": -0.73, "conduction": 5.63}}, "G₀W₀ from HSE06, in the bulk crystal, on HSE06's scale, with no like correction to the defect's levels": {"known_error": "G₀W₀'s edges aren't shown to be better than the hybrids'. It has no vertex terms or vibrations, its gap of Si is 1.41 eV, or 26% over the 1.12 measured at room temperature, and a start from r²SCAN made seven crystals' gaps 6 to 15% narrower.", "Al₀.₂₅Ga₀.₇₅N": {"valence": -0.83, "conduction": 3.65}}}, "binding_energy_eV": {"against a free O atom": {"with both in charge +1": {"HSE06": 2.54, "HISS": 2.55, "r²SCAN": 2.76}, "with both in charge 0": {"HSE06": 4.04, "HISS": 3.96, "r²SCAN": 4.41}, "with both in charge −1": {"HSE06": 6.75, "HISS": 6.78, "r²SCAN": 7.02}, "at the valence edge": {"HSE06": 2.54, "HISS": 2.55, "r²SCAN": 2.76}, "at mid-gap": {"HSE06": 3.65, "HISS": 3.56, "r²SCAN": 4.42}, "at the conduction edge": {"HSE06": 6.73, "HISS": 6.78, "r²SCAN": 6.8}}}, "reaction_energy_at_mid-gap_eV": {"exchanging atoms with O₂ molecules": {"HSE06": -0.94, "HISS": -1.03, "r²SCAN": -1.59}, "from H₂O, giving off H₂": {"HSE06": 1.68, "HISS": 1.73, "r²SCAN": 0.89}}, "effect on the gap of Al₀.₂₅Ga₀.₇₅N": {"bare, it has a deep level in the gap; with the passivant, it has a deep level in the gap, with a charge that has rebonded": ["HSE06", "HISS", "TASK", "r²SCAN"]}, "lowest_held_charges_as_the_Fermi_level_rises_through_that_gap": {"bare": {"HSE06": ["+1", "0"], "HISS": ["+1", "0", "−1"], "TASK": ["+1", "0", "−1"], "r²SCAN": ["+1", "0"]}, "passivated": {"HSE06": ["+1", "−1"], "HISS": ["+1", "−1"], "TASK": ["+1", "−1"], "r²SCAN": ["+1", "−1"]}}, "charge_transition_levels_eV": {"bare": {"+1/0": {"HSE06": 3.08, "HISS": 3.58, "TASK": 2.51, "r²SCAN": 2.38}, "0/−1": {"HSE06": 3.74, "HISS": 4.25, "TASK": 3.61, "r²SCAN": 3.13}}, "passivated": {"+1/0, which are never the lowest together in HSE06": {"HSE06": 1.57, "HISS": 2.17, "TASK": 0.49, "r²SCAN": 0.73}, "+1/−1": {"HSE06": 1.3, "HISS": 1.8, "TASK": 0.48, "r²SCAN": 0.62}, "0/−1, which are never the lowest together in HSE06": {"HSE06": 1.03, "HISS": 1.42, "TASK": 0.47, "r²SCAN": 0.51}}}, "agreement_of_the_functionals": {"spread_of_the_binding_energy_at_mid-gap": "0.86 eV, or 24% of HSE06's binding energy", "all_give_the_reaction_with_the_elements_one_sign": true}, "bare_at_mid-gap_in_HSE06": [{"charge": "+1", "net_spin_moment_mu_B": 0, "atoms": [{"atom": "Ga138", "bonds_angstrom": {"N124": 1.867, "N122": 1.872, "N125": 1.883}, "bond_angles_degrees": [115.2, 116.6, 122.3], "iao_charge": 0.97, "iao_charge_in_the_clean_stack": 0.67}], "largest_move_of_a_host_atom_angstrom": {"within 5 Å": 0.44, "beyond": 0.12}, "localised_orbitals": [{"eV": 4.34, "spin": "both", "filling": 0.0, "share_on_the_near_atoms": 0.5, "largest_shares": {"Ga138": 0.22, "N124": 0.05, "N122": 0.05, "N125": 0.04}}], "included_correction_for_periodic_images_eV": 0.12}], "passivated_in_HSE06": [{"charge": "+1", "net_spin_moment_mu_B": 0, "atoms": [{"atom": "O267", "bonds_angstrom": {"N122": 1.479, "Al136": 1.743}, "bond_angles_degrees": [111.6], "iao_charge": -0.56}, {"atom": "Ga138", "bonds_angstrom": {"N124": 1.851, "N125": 1.857, "N122": 1.867}, "bond_angles_degrees": [113.4, 118.2, 121.0], "iao_charge": 1.03, "iao_charge_in_the_clean_stack": 0.67}, {"atom": "N122", "bonds_angstrom": {"O267": 1.479, "Ga138": 1.867, "Ga148": 1.929, "Ga107": 2.021}, "bond_angles_degrees": [89.2, 99.8, 100.4, 110.6, 122.7, 135.3], "iao_charge": -0.52, "iao_charge_in_the_clean_stack": -0.91}, {"atom": "Al136", "bonds_angstrom": {"O267": 1.743, "O153": 1.803, "N129": 1.863, "N121": 1.893}, "bond_angles_degrees": [90.5, 101.7, 110.5, 114.8, 119.6, 120.9], "iao_charge": 1.25, "iao_charge_in_the_clean_stack": 1.17}, {"atom": "Ga150", "bonds_angstrom": {"N135": 1.913, "N134": 1.918, "N129": 1.928, "O153": 2.156}, "bond_angles_degrees": [79.0, 91.5, 110.9, 113.6, 114.5, 143.4], "iao_charge": 0.95, "iao_charge_in_the_clean_stack": 0.94}, {"atom": "O243", "bonds_angstrom": {"Si185": 1.617, "Si204": 1.643}, "bond_angles_degrees": [141.1], "iao_charge": -0.9, "iao_charge_in_the_clean_stack": -0.83}], "new_bonds_angstrom": {"N122–O267": 1.48, "Al136–O267": 1.74, "Ga150–O153": 2.16}, "broken_bonds_angstrom": {"N122–Al136": 2.67, "Ga150–O243": 3.16}, "largest_move_of_a_host_atom_angstrom": {"within 5 Å": 0.97, "beyond": 0.85}, "localised_orbitals": [{"eV": 4.33, "spin": "both", "filling": 0.0, "share_on_the_near_atoms": 0.54, "largest_shares": {"Ga138": 0.2, "N124": 0.05, "O267": 0.05, "Ga137": 0.04}}], "included_correction_for_periodic_images_eV": 0.11}, {"charge": "0", "net_spin_moment_mu_B": 1, "atoms": [{"atom": "O267", "bonds_angstrom": {"Al136": 1.886, "Ga138": 1.932}, "bond_angles_degrees": [107.7], "iao_charge": -0.57}, {"atom": "Ga138", "bonds_angstrom": {"N124": 1.917, "O267": 1.932, "N122": 1.932, "N125": 1.962}, "bond_angles_degrees": [70.4, 100.4, 106.5, 112.5, 115.9, 147.1], "iao_charge": 0.98, "iao_charge_in_the_clean_stack": 0.67}, {"atom": "N122", "bonds_angstrom": {"Ga148": 1.927, "Ga138": 1.932, "Ga107": 1.937, "Al136": 2.063}, "bond_angles_degrees": [101.0, 104.8, 109.3, 111.2, 113.9, 115.5], "iao_charge": -0.82, "iao_charge_in_the_clean_stack": -0.91}, {"atom": "Ga150", "bonds_angstrom": {"N129": 1.903, "N135": 1.915, "N134": 1.978, "O153": 2.201}, "bond_angles_degrees": [76.0, 94.4, 109.4, 111.0, 118.3, 146.0], "iao_charge": 0.95, "iao_charge_in_the_clean_stack": 0.94}, {"atom": "O243", "bonds_angstrom": {"Si185": 1.633, "Si204": 1.649}, "bond_angles_degrees": [142.1], "iao_charge": -0.9, "iao_charge_in_the_clean_stack": -0.83}], "new_bonds_angstrom": {"Al136–O267": 1.89, "Ga138–O267": 1.93, "Ga150–O153": 2.2}, "broken_bonds_angstrom": {"Ga150–O243": 2.97}, "largest_move_of_a_host_atom_angstrom": {"within 5 Å": 0.72, "beyond": 0.66}, "hirshfeld_spins": {"O267": 0.62, "N122": 0.27}, "hyperfine_couplings_MHz": [{"atom": "O267", "isotope": "O-17", "isotropic": -31.6, "principal_values": [-240.8, 72.1, 73.9]}, {"atom": "Ga138", "isotope": "Ga-69", "isotropic": -220.4, "principal_values": [-231.8, -223.8, -205.5]}, {"atom": "Ga107", "isotope": "Ga-69", "isotropic": 60.2, "principal_values": [42.8, 43.1, 94.7]}, {"atom": "N122", "isotope": "N-14", "isotropic": 44.9, "principal_values": [28.7, 28.9, 76.9]}], "localised_orbitals": [{"eV": 2.56, "spin": "down", "filling": 0.0, "share_on_the_near_atoms": 0.92, "largest_shares": {"O267": 0.55, "N122": 0.25}}], "included_correction_for_periodic_images_eV": 0.0}, {"charge": "−1", "net_spin_moment_mu_B": 0, "atoms": [{"atom": "O267", "bonds_angstrom": {"Al136": 1.91, "Ga137": 1.948, "Ga138": 1.955}, "bond_angles_degrees": [90.5, 97.2, 97.2], "iao_charge": -0.81}, {"atom": "Ga138", "bonds_angstrom": {"N122": 1.91, "N124": 1.929, "O267": 1.955, "N125": 2.063}, "bond_angles_degrees": [83.5, 88.6, 102.4, 107.9, 118.6, 157.0], "iao_charge": 0.98, "iao_charge_in_the_clean_stack": 0.67}, {"atom": "Ga150", "bonds_angstrom": {"N129": 1.891, "N135": 1.919, "N134": 1.991, "O153": 2.199}, "bond_angles_degrees": [75.9, 95.4, 107.7, 111.9, 119.2, 145.8], "iao_charge": 0.94, "iao_charge_in_the_clean_stack": 0.94}, {"atom": "O243", "bonds_angstrom": {"Si185": 1.635, "Si204": 1.65}, "bond_angles_degrees": [142.4], "iao_charge": -0.91, "iao_charge_in_the_clean_stack": -0.83}], "new_bonds_angstrom": {"Al136–O267": 1.91, "Ga137–O267": 1.95, "Ga138–O267": 1.96, "Ga150–O153": 2.2}, "broken_bonds_angstrom": {"Ga150–O243": 3.02}, "largest_move_of_a_host_atom_angstrom": {"within 5 Å": 0.73, "beyond": 0.69}, "localised_orbitals": [{"eV": 0.44, "spin": "both", "filling": 1.0, "share_on_the_near_atoms": 0.5, "largest_shares": {"O267": 0.21, "N122": 0.1, "N121": 0.05, "N130": 0.05}}], "included_correction_for_periodic_images_eV": 0.13, "near_atoms_angstrom": {"Ga138": [0.37, 0.46, -0.55], "O267": [0.0, -1.1, 0.56], "N122": [-1.39, 0.15, -1.21], "Al136": [-1.56, -1.69, -0.37], "N124": [1.84, -0.51, -1.34], "Ga137": [1.29, -2.15, -0.45], "N125": [0.87, 2.43, -0.96], "Ga148": [-2.61, 1.49, -0.62], "N121": [-0.38, -2.94, -1.25], "O151": [2.96, -1.05, 0.99], "Ga107": [-1.31, 0.19, -3.11], "O266": [1.55, -0.25, 3.01], "Ga140": [3.55, -0.12, -0.53], "Al109": [1.82, -0.54, -3.16], "O226": [-1.05, 0.18, 3.58], "N93": [0.5, 0.71, -3.71], "Al141": [-0.45, 3.71, -0.89], "O153": [-2.43, -2.85, 0.88], "Ga110": [0.96, 2.45, -3.02], "N129": [-3.39, -1.97, -1.28], "Si185": [-3.59, -2.33, 1.94], "Ga150": [-3.74, -3.72, -0.66], "N135": [-2.54, -5.14, -1.13], "O243": [-4.48, -3.66, 2.28], "N134": [-5.59, -4.31, -1.1], "Si204": [5.49, -4.3, 2.11]}}], "higher_forms_with_the_passivant": {"charge −1": {"r²SCAN": [{"eV_higher": 1.14, "net_spin_moment_mu_B": 0, "new_bonds_angstrom": {"Ga138–O267": 1.78, "Si198–O267": 1.78}}]}}, "charges_tried_and_not_held_with_the_passivant": {"r²SCAN": {"+3": "a hole lay in the stack's own filled states, wholly or in part", "+2": "a hole lay in the stack's own filled states, wholly or in part"}}, "run_times": ["r²SCAN relaxation in our DFT code, 6 runs (265 to 266 atoms): 43 to 801 s each on 16 vCPUs (AMD EPYC, Intel Xeon).", "search of the defect's forms with the learned potential PET-MAD, 3 runs (265 to 266 atoms): 134 to 339 s each on 16 vCPUs (AMD EPYC, Intel Xeon).", "r²SCAN single point with a search for lower states in our DFT code, 4 runs (265 to 266 atoms): 146 to 211 s each on 16 vCPUs (AMD EPYC, Intel Xeon).", "r²SCAN rough single points on the proposed forms in our DFT code, 3 runs (265 to 266 atoms): 38 to 166 s each on 16 vCPUs (AMD EPYC, AMD EPYC 9755, Intel Xeon 6975P-C).", "HSE06 relaxation in our DFT code, 4 runs (266 atoms): 19 to 30 s each on one H100.", "HSE06 single point with a search for lower states in our DFT code (266 atoms): 35 s on one H200.", "HSE06 relaxation in our DFT code, 3 runs (265 atoms): 21 to 32 s each on one H200.", "HSE06 single point with a search for lower states in our DFT code, 3 runs (265 atoms): 672 to 904 s each on 32 vCPUs (AMD EPYC, Intel Xeon).", "HISS single point with a search for lower states in our DFT code, 3 runs (265 atoms): 49 to 75 s each on one H200.", "HISS single point with a search for lower states in our DFT code, 4 runs (266 atoms): 57 to 80 s each on one H100.", "TASK single point with a search for lower states in our DFT code, 4 runs (265 to 266 atoms): 122 to 283 s each on 16 vCPUs (AMD EPYC, Intel Xeon).", "r²SCAN relaxation in our DFT code, 21 runs (266 atoms): 13 to 44 s each on one H100.", "relaxations with a learned potential, and not DFT, 6 runs (266 atoms): 7 to 16 s each on one shared H100.", "r²SCAN single point with a search for lower states in our DFT code, 4 runs (266 atoms): 12 to 31 s each on one H100.", "HSE06 single point with a search for lower states in our DFT code, 3 runs (266 atoms): 38 to 55 s each on one H100.", "TASK single point with a search for lower states in our DFT code, 3 runs (266 atoms): 13 to 16 s each on one H100."]}